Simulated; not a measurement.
{"formula": "AlP", "crystal": "AlP", "space_group": "F-43m", "property": "how much a point defect lowers the lattice thermal conductivity", "of": {"defect": "Si on P's site", "site": "4c (0.25, 0.25, 0.25)", "charge": -1, "unpaired_electrons": 0, "guest's_distance_from_that_site_in_r²SCAN_Å": 0.0, "masses_amu": {"Si": 28.1, "P": 31.0}, "1e20_per_cm3_as_percent_of_the_atoms": 0.2}, "series": ["Defects on P's site in AlP, at a charge of −1, as scatterers of heat", "Si on P's site in AlP, at each charge, as a scatterer of heat", "Si on P's site in different crystals, at a charge of −1, as a scatterer of heat"], "method": {"programs": "VASP 6.6.1 for the forces, phono3py 4.13 for three-phonon scattering and the Boltzmann equation, FourPhonon 1.3 for four-phonon scattering, and our own scripts for the sum over the three lowest branches, isotope scattering (by Tamura's formula), relaxations, force constants and T-matrix", "steps": ["The defect's spin and starting structure were taken from a separate search of ours in VASP, among several structures. By that search's energies in r²SCAN, set against HSE06's band edges, this is its stable charge for Fermi levels from 0.93 to 2.28 eV above the valence-band top, in a gap of 2.28 eV.", "It was relaxed in r²SCAN in supercells of 64 and 216 sites, and from r²SCAN's structure in HSE06 and in PBEsol in 64, each at that method's own lattice constants, in a uniform background charge. Since one k-point can distort a defect in the small supercell, r²SCAN relaxed it there with 4 symmetric ones, and the force that one alone then leaves was taken out of the other two methods' relaxations. Its distances and stretching constants are given for the large supercell in r²SCAN, and for the small one in the other two.", "In each of those, force constants were calculated for the guest and its first neighbours, and for any far-moved or spin-bearing atoms and their neighbours, by moves of ±0.02 Å, with symmetry used for equivalent atoms. In r²SCAN's small supercell that was done for the nearest 17 atoms, out to about the second neighbours, and every method takes the outer ones' part from there. HSE06 and PBEsol take the change from the small supercell to the large one from r²SCAN. Further out, to about 11 Å, the change in the force constants comes from the defect's strain and the pure crystal's third-order constants.", "Each phonon's rate of scattering is the T-matrix's, which holds to all orders for one defect in an endless crystal (after Mingo and others, 2010). It's averaged over the defect's orientations, multiplied by the concentration, and added to the phonon's other rates. A rate that is given for a frequency is a weighted mean over the phonons within about 12% of it, each scaled to it as the fourth power (or within about 20% and as the square, for the pure crystal's). So near a sharp resonance it can be far from the rate at that very frequency. Mass and bonds interfere, so their separate parts don't add up to the whole. A resonance here is a frequency at which one scattering channel's phase shift rises through an odd multiple of π/2, where that channel scatters as strongly as it can. It may be sharp or very broad, and is counted only if the shift goes on by at least 0.1π before it falls back. The shifts are found with the crystal's spectrum smoothed over about 0.2% of its highest frequency, so a resonance that needs a sharper feature of that spectrum, such as a flat band's edge, isn't counted. In 200 tests on coarser grids of frequencies and wavevectors, 96% gave the same result within 3%. In the others the lowest resonance moved by up to 60%, or was found on only one grid.", "The pure crystal was relaxed in each method, at 0 K and with no thermal expansion. HSE06's was relaxed in r²SCAN with the hybrid's change in the forces and stress added, as found in a supercell of 64 atoms.", "Its harmonic force constants come from moving each atom by ±0.02 Å, in r²SCAN in a supercell of 216 atoms. HSE06's and PBEsol's are those, plus the method's own difference from r²SCAN in 64 atoms. Each supercell has one k-point, away from Γ, and a cutoff of 420 eV. The dipoles' long-range part has VASP's Born charges in PBEsol, and the electronic permittivity in r²SCAN from our DFT code. It's multiplied by 1.00 in HSE06 and 0.90 in PBEsol, as fitted to their distant force constants.", "Its third- and fourth-order constants were fitted to the forces in small, randomly shaken supercells, in r²SCAN and in PBEsol. HSE06 has no fit of its own. It takes r²SCAN's, with the third order multiplied by 1.00, the ratio of the two methods' cubic forces in one shaken supercell.", "The conductivity is the lattice's alone, with three-phonon, four-phonon and natural isotope scattering, and is a mean over directions unless one is named. Relaxation times were summed over a mesh of 29,791 wavevectors, except in the three lowest branches, which our own script summed over 6,000 distinct ones that crowd towards Γ. There the three- and four-phonon rates are interpolated, with the three-phonon ones near Γ calculated on meshes two and four times as fine. For longer waves than were calculated, both are taken to fall as the square of the frequency. What the full solution of the Boltzmann equation adds to the relaxation times' result was taken from a mesh of 9,261 wavevectors, and the tunnelling between branches was added."], "known_error": "This method missed our pass mark against measurements at 300 K. For 11 impurities that give few free carriers, r²SCAN's added thermal resistivity is typically off by a factor of 1.6, either way, where the mark was 1.5. The worst three are off by 2.5 to 3, and the conductivity itself typically by 22%. Of 21 pairs of their samples that differ clearly, 15 are in the right order. A twelfth impurity gave no result. It's much worse for dopants that give free carriers. For five in Si, 3C-SiC and GaN, the measured added resistivity is typically four times r²SCAN's, and can be far more, probably because the carriers' own scattering is left out. So these values aren't those of a crystal with that many free carriers. The change in the force constants is cut off beyond the nearest atoms, in every method alike. Against r²SCAN's own forces for a frozen sound wave, on ten dopants, that put the bonds' part of the scattering off by about 10% in the middle of the acoustic band, and by a typical factor of 1.5 (2.7 at worst) at the lowest frequencies tested, either way. Against published calculations of 12 defects, r²SCAN's added resistivity is within 40% for nine. For three shallow dopants it's about two to four times smaller than theirs, which we haven't explained."}, "results": {"r²SCAN": {"mean_conductivity_at_300_K_without_free_carriers_W_per_m_K": {"pure": 107, "1e17 per cm³": 107, "1e18 per cm³": 107, "1e19 per cm³": 105, "1e20 per cm³": 92.2, "1e21 per cm³": 57.9}, "defects_per_cm3_that_lower_it_by": {"a tenth": 6.3e+19, "half": "over 1e21"}, "with_1e20_defects_per_cm3": {"fall_at_300_K_percent": 14, "added_thermal_resistivity_at_300_K_m_K_per_kW": 1.5, "conductivity_at_300_K_with_part_of_the_scattering_W_per_m_K": {"the change of mass alone": 107, "the change of the bonds alone": 90.5}, "other_conductivities_W_per_m_K": {"at 200 K": {"pure": 195, "with_defects": 154}, "at 400 K": {"pure": 73.8, "with_defects": 66.0}, "at 600 K": {"pure": 44.3, "with_defects": 41.4}, "with boundaries that limit free paths to 20 nm, at 300 K": {"pure": 14.5, "with_defects": 13.3}, "with boundaries that limit free paths to 100 nm, at 300 K": {"pure": 37.5, "with_defects": 32.2}, "with boundaries that limit free paths to 1000 nm, at 300 K": {"pure": 76.3, "with_defects": 63.8}}, "below_which_half_of_the_heat_is_carried_by_relaxation_times_at_300_K": {"frequency_THz": {"pure": 3.4}, "free_path_nm": {"pure": 190}}, "mean_scattering_rates_of_phonons_at_300_K_per_ns": {"1 THz": {"by_the_defects": 0.014, "by_their_mass_alone": 0.00038, "by_their_bonds_alone": 0.014, "in_the_pure_crystal": 2.7}, "1.5 THz": {"by_the_defects": 0.074, "by_their_mass_alone": 0.0021, "by_their_bonds_alone": 0.075, "in_the_pure_crystal": 5.5}, "2 THz": {"by_the_defects": 0.26, "by_their_mass_alone": 0.0074, "by_their_bonds_alone": 0.27, "in_the_pure_crystal": 6.9}, "3 THz": {"by_the_defects": 2.2, "by_their_mass_alone": 0.057, "by_their_bonds_alone": 2.8, "in_the_pure_crystal": 25}, "4 THz": {"by_the_defects": 20, "by_their_mass_alone": 0.29, "by_their_bonds_alone": 25, "in_the_pure_crystal": 40}, "6 THz": {"by_the_defects": 27, "by_their_mass_alone": 0.45, "by_their_bonds_alone": 30, "in_the_pure_crystal": 56}}}, "lowest_resonance": "none up to 7.2 THz, below which over 90% of the pure crystal's heat is carried", "the_guest's_neighbours": [{"to": "4 Al", "distance_Å": 2.38, "stretching_constant_eV_per_Å2": 8.1}], "P's_neighbours_in_the_pure_crystal": [{"to": "4 Al", "distance_Å": 2.37, "stretching_constant_eV_per_Å2": 6.3}], "principal_stiffnesses_against_moving_that_atom_alone_eV_per_Å2": {"Si": [13.4, 13.4, 13.4], "P in the pure crystal": [12.5, 12.5, 12.5]}}, "HSE06": {"mean_conductivity_at_300_K_without_free_carriers_W_per_m_K": {"pure": 107, "1e17 per cm³": 107, "1e18 per cm³": 107, "1e19 per cm³": 105, "1e20 per cm³": 92.1, "1e21 per cm³": 57.9}, "defects_per_cm3_that_lower_it_by": {"a tenth": 6.4e+19, "half": "over 1e21"}, "with_1e20_defects_per_cm3": {"fall_at_300_K_percent": 14, "added_thermal_resistivity_at_300_K_m_K_per_kW": 1.5, "conductivity_at_300_K_with_part_of_the_scattering_W_per_m_K": {"the change of mass alone": 106, "the change of the bonds alone": 90.5}, "other_conductivities_W_per_m_K": {"at 200 K": {"pure": 194, "with_defects": 154}, "at 400 K": {"pure": 73.2, "with_defects": 65.7}, "at 600 K": {"pure": 44.3, "with_defects": 41.4}, "with boundaries that limit free paths to 20 nm, at 300 K": {"pure": 14.3, "with_defects": 13.1}, "with boundaries that limit free paths to 100 nm, at 300 K": {"pure": 36.7, "with_defects": 31.5}, "with boundaries that limit free paths to 1000 nm, at 300 K": {"pure": 75.0, "with_defects": 63.0}}, "below_which_half_of_the_heat_is_carried_by_relaxation_times_at_300_K": {"frequency_THz": {"pure": 3.2}, "free_path_nm": {"pure": 220}}, "mean_scattering_rates_of_phonons_at_300_K_per_ns": {"1 THz": {"by_the_defects": 0.014, "by_their_mass_alone": 0.00038, "by_their_bonds_alone": 0.014, "in_the_pure_crystal": 2.7}, "1.5 THz": {"by_the_defects": 0.078, "by_their_mass_alone": 0.0021, "by_their_bonds_alone": 0.078, "in_the_pure_crystal": 5.5}, "2 THz": {"by_the_defects": 0.28, "by_their_mass_alone": 0.0075, "by_their_bonds_alone": 0.29, "in_the_pure_crystal": 6.8}, "3 THz": {"by_the_defects": 2.6, "by_their_mass_alone": 0.06, "by_their_bonds_alone": 3.3, "in_the_pure_crystal": 24}, "4 THz": {"by_the_defects": 23, "by_their_mass_alone": 0.31, "by_their_bonds_alone": 29, "in_the_pure_crystal": 42}, "6 THz": {"by_the_defects": 29, "by_their_mass_alone": 0.45, "by_their_bonds_alone": 32, "in_the_pure_crystal": 55}}}, "lowest_resonance": "none up to 7.2 THz, below which over 90% of the pure crystal's heat is carried", "the_guest's_neighbours": [{"to": "4 Al", "distance_Å": 2.37, "stretching_constant_eV_per_Å2": 8.3}], "P's_neighbours_in_the_pure_crystal": [{"to": "4 Al", "distance_Å": 2.37, "stretching_constant_eV_per_Å2": 6.5}], "principal_stiffnesses_against_moving_that_atom_alone_eV_per_Å2": {"Si": [13.5, 13.5, 13.5], "P in the pure crystal": [12.7, 12.7, 12.7]}}, "PBEsol": {"mean_conductivity_at_300_K_without_free_carriers_W_per_m_K": {"pure": 84.3, "1e17 per cm³": 84.3, "1e18 per cm³": 84.1, "1e19 per cm³": 82.9, "1e20 per cm³": 73.8, "1e21 per cm³": 47.0}, "defects_per_cm3_that_lower_it_by": {"a tenth": 7.6e+19, "half": "over 1e21"}, "with_1e20_defects_per_cm3": {"fall_at_300_K_percent": 12, "added_thermal_resistivity_at_300_K_m_K_per_kW": 1.7, "conductivity_at_300_K_with_part_of_the_scattering_W_per_m_K": {"the change of mass alone": 84.0, "the change of the bonds alone": 72.8}, "other_conductivities_W_per_m_K": {"at 200 K": {"pure": 153, "with_defects": 124}, "at 400 K": {"pure": 57.6, "with_defects": 52.4}, "at 600 K": {"pure": 34.6, "with_defects": 32.7}, "with boundaries that limit free paths to 20 nm, at 300 K": {"pure": 12.0, "with_defects": 11.0}, "with boundaries that limit free paths to 100 nm, at 300 K": {"pure": 28.6, "with_defects": 24.8}, "with boundaries that limit free paths to 1000 nm, at 300 K": {"pure": 57.2, "with_defects": 49.0}}, "below_which_half_of_the_heat_is_carried_by_relaxation_times_at_300_K": {"frequency_THz": {"pure": 2.6}, "free_path_nm": {"pure": 310}}, "mean_scattering_rates_of_phonons_at_300_K_per_ns": {"1 THz": {"by_the_defects": 0.025, "by_their_mass_alone": 0.00048, "by_their_bonds_alone": 0.025, "in_the_pure_crystal": 3.0}, "1.5 THz": {"by_the_defects": 0.14, "by_their_mass_alone": 0.0027, "by_their_bonds_alone": 0.14, "in_the_pure_crystal": 6.0}, "2 THz": {"by_the_defects": 0.53, "by_their_mass_alone": 0.01, "by_their_bonds_alone": 0.56, "in_the_pure_crystal": 7.8}, "3 THz": {"by_the_defects": 11, "by_their_mass_alone": 0.11, "by_their_bonds_alone": 15, "in_the_pure_crystal": 37}, "4 THz": {"by_the_defects": 47, "by_their_mass_alone": 0.44, "by_their_bonds_alone": 51, "in_the_pure_crystal": 71}, "6 THz": {"by_the_defects": 33, "by_their_mass_alone": 0.49, "by_their_bonds_alone": 35, "in_the_pure_crystal": 87}}}, "lowest_resonance": "none up to 6.7 THz, below which over 90% of the pure crystal's heat is carried", "the_guest's_neighbours": [{"to": "4 Al", "distance_Å": 2.38, "stretching_constant_eV_per_Å2": 8.0}], "P's_neighbours_in_the_pure_crystal": [{"to": "4 Al", "distance_Å": 2.37, "stretching_constant_eV_per_Å2": 6.3}], "principal_stiffnesses_against_moving_that_atom_alone_eV_per_Å2": {"Si": [12.6, 12.6, 12.6], "P in the pure crystal": [11.8, 11.8, 11.8]}}}, "agreement": "At 300 K, 1e20 of these defects per cm³ lower the mean conductivity by 14% in r²SCAN, 14% in HSE06 and 12% in PBEsol. So the methods agree closely on the added resistivity, whose largest value is 1.11 times the smallest. Beside that of the P that it replaces, the guest's mean stiffness is 7% higher in r²SCAN, 6% higher in HSE06 and 6% higher in PBEsol. In every method the change of the bonds alone scatters more than that of mass. None of them has a resonance in the range that was searched.", "structure": {"host": {"cell_in_Å": {"r²SCAN": {"a": 5.473}, "HSE06": {"a": 5.47}, "PBEsol": {"a": 5.471}}, "sites_in_r²SCAN": [["Al", "4a", 0.0, 0.0, 0.0], ["P", "4c", 0.25, 0.25, 0.25]], "starting_structure": "a measured one from the Crystallography Open Database"}, "the_guest's_place_in_r²SCAN_as_fractions_of_the_cell": [0.25, 0.25, 0.25], "nearby_atoms_in_r²SCAN_in_Å_from_the_guest_with_x_along_a_and_y_in_the_plane_of_a_and_b": [["Si", 0.0, 0.0, 0.0], ["Al", -1.37, -1.37, -1.37], ["Al", 1.37, 1.37, -1.37], ["Al", 1.37, -1.37, 1.37], ["Al", -1.37, 1.37, 1.37], ["P", 2.76, 2.76, -0.01], ["P", -2.76, -2.76, -0.01], ["P", -2.76, -0.01, -2.76], ["P", 0.01, 2.76, -2.76], ["P", 2.76, -0.01, 2.76], ["P", 0.01, -2.76, 2.76], ["P", 2.76, -2.76, 0.01], ["P", -0.01, -2.76, -2.76], ["P", 2.76, 0.01, -2.76], ["P", -2.76, 2.76, 0.01], ["P", -2.76, 0.01, 2.76], ["P", -0.01, 2.76, 2.76]]}, "notes": {"on all the methods": ["These values are for this defect alone, spread at random, with no clusters or precipitates. The higher concentrations may be far more than the crystal can dissolve.", "A charged defect comes with free carriers or with other defects that balance its charge, and their own scattering is left out, as is any heat that carriers conduct. For a shallow dopant, the free carriers can scatter more than the dopant does.", "The charge's pull on the ions is included only within the supercell. In 16 tests in r²SCAN, carrying it on to 11 Å by Coulomb's law typically raised the added resistivity by about 10% (from −4 to +21%), so it's probably a little low here, unless other charges screen that pull. The rates at the lowest frequencies typically rose by half, and at most nearly threefold, while some others fell. In 56 more tests it moved the lowest resonance by over 10% in about a tenth, and at most by a factor of two.", "Spin–orbit coupling is left out.", "In r²SCAN, the added resistivity at 1e20 per cm³ changes by 0.1% without the finest mesh of wavevectors, by relaxation times, and by 18% if the second neighbours' own force constants come from the strain alone. So the change in the bonds reaches far, and some of it probably lies beyond the atoms that were moved.", "The pure crystal's own force constants and scattering rates were calculated once beforehand, in 86 core-hours, which the runs below leave out.", "VASP prints its BRMIX warning once in a charged cell's first, rough run, since that starts from neutral atoms' density. That one is harmless."]}, "run_times": ["r²SCAN relaxation in VASP, 2 runs (64 to 216 atoms): 330 to 633 s each on 32 vCPUs (AMD EPYC).", "r²SCAN relaxation in VASP (64 atoms): 46 s on 16 vCPUs (AMD EPYC).", "r²SCAN force constants in VASP (64 atoms): 465 s on 16 vCPUs (AMD EPYC).", "the change in the force constants, and the supercell's stability, 4 runs: 1 to 3 s each on 4 vCPUs (AMD EPYC, Intel Xeon).", "r²SCAN force constants in VASP, 2 runs (216 atoms): 824 to 930 s each on 32 vCPUs (Intel Xeon).", "the T-matrix, and the Boltzmann equation in phono3py, 3 runs: 343 to 484 s each on 16 vCPUs (AMD EPYC, Intel Xeon).", "the scattering's phase shifts, for any resonances, 3 runs: 66 to 67 s each on 16 vCPUs (AMD EPYC).", "HSE06 relaxation in VASP (64 atoms): 175 s on 16 vCPUs (Intel Xeon).", "HSE06 force constants in VASP (64 atoms): 1,120 s on 16 vCPUs (AMD EPYC).", "PBEsol relaxation in VASP (64 atoms): 38 s on 16 vCPUs (AMD EPYC).", "PBEsol force constants in VASP (64 atoms): 114 s on 16 vCPUs (AMD EPYC)."]}